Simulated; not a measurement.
{"formula": "Mo2CoPt", "space_group": "Pmm2", "property": "plasma frequency and Fermi velocity", "method": {"name": "r²SCAN", "program": "The DFT code and BoltzTraP2 26.3.1", "known_error": "In our tests on 28 metals, its plasma frequencies missed the measured ones by 13% in the median and were mostly too high, most of all in the magnets Fe and FeSn, at 1.7 and 2.6 times the measured."}, "notes": ["BoltzTraP2 interpolated the bands from 806 irreducible k-points. The sums over the Fermi surface are at 300 K, without spin–orbit coupling. The plasma frequency is Drude's, unscreened. All electrons are taken to have one mean free path λ, which isn't calculated. Correlations that make electrons heavier are left out.", "These are the figures of the magnetic order that is given, and can change much with that order.", "The remaining notes are on the crystal's structure and ground state.", "r²SCAN puts the magnetic metals Cr, Fe and Co too low in energy beside many of their compounds, so one that has been made can seem unstable, most of all where that element is among its competing phases.", "r²SCAN can give a metal moments that are too large, or that the real one lacks, and can choose the wrong order."], "structure": {"cell": {"a": 2.707, "b": 4.383, "c": 4.798}, "sites": [["Mo", "1a", 0, 0, 0], ["Mo", "1b", 0, 0.5, 0.3343], ["Co", "1c", 0.5, 0, 0.483], ["Pt", "1d", 0.5, 0.5, 0.821]], "relaxed_in": "r²SCAN", "starting_structure": "a calculated one from the Alexandria database"}, "values": {"plasma_frequency_eV": 4.28, "rms_fermi_velocity_1e5_m_per_s": 4.64, "resistivity_times_mean_free_path_1e-16_ohm_m2": 13.1, "lowest_plasma_frequency_eV": 3.79, "highest_plasma_frequency_eV": 4.77, "resistivity_times_mean_free_path_along_best_axis_1e-16_ohm_m2": 11.1, "resistivity_times_mean_free_path_along_worst_axis_1e-16_ohm_m2": 16.7}, "ground_state": {"method": "r²SCAN", "program": "dft", "energy_above_hull_meV_per_atom": 81, "magnetic_order": "antiferromagnetic"}, "notes_on_the_results": {"notes": ["The plasma frequency is 4.77 eV along a, 4.22 along b and 3.79 along c, with a root mean square of 4.28. On their own k-mesh, these sums have 0.46 states per eV and atom at the Fermi level.", "The resistivity times λ is 11.1 × 10⁻¹⁶ Ω m² along a, 12.7 along b and 16.7 along c, with a harmonic mean of 13.1."]}, "run_times": {"this_property": ["r²SCAN single point with band energies, 6 runs (8 atoms, 891 k-points, spin-polarised): from 22 s (bands at 403 k-points) to 45 s (bands at 320 k-points) on 16 vCPUs (AMD EPYC), summing to 3.6 min.", "BoltzTraP2, band interpolation and Boltzmann transport, 3 runs (8 atoms, 18 bands): from 11 s (125 irreducible k-points) to 19 s (806 irreducible k-points) on 4 vCPUs (Intel Xeon), summing to 42 s.", "Together these used 60 vCPU-minutes."]}}